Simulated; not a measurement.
{"formula": "Ba2YGaTe5", "space_group": "Cmc2_1", "property": "lattice thermal conductivity", "of": {"temperature_K": 300}, "method": {"name": "the phonons' Boltzmann equation with three-phonon, four-phonon and isotope scattering, and wave-like tunnelling between branches, on forces from r²SCAN+rVV10", "program": "The DFT code, phono3py 4.13 and FourPhonon 1.3, with our own scripts for the force constants", "known_error": "In our test of r²SCAN near 300 K on 44 crystals that are bonded in three dimensions, it lay typically 13% above single crystals' measured values and 50% above polycrystals', and one in ten was off by a factor of 2."}, "notes": ["The conductivity is a mean over directions, for the perfect lattice as it is at 0 K, whether or not that survives to this temperature.", "The force constants were fitted to the forces in 78 randomly displaced supercells, with Born charges found by perturbation theory with r²SCAN.", "The strongest bonds set the cubic forces' share, which says little of a loosely held atom.", "The carriers' medians are weighted by the heat that each mode carries, and that of the free path needn't be the product of the other two. These medians follow whichever modes still carry the heat, so more scattering can raise them.", "The carriers' speed along a direction is only its part that way, and the figures that name no direction are of the mean.", "Branches are counted from the lowest at each wavevector.", "The phonons' mesh has 390 wavevectors, and a listed mode's share of the heat is that of all its equivalent wavevectors together. The modes nearest Γ also stand for the longer waves that the mesh misses, so their shares, and those of the lowest frequencies, depend on the mesh.", "Tunnelling between branches is in the conductivity, and is left out of the shares of the heat and of the medians.", "An element's sites are numbered in the order in which the structure lists them.", "Wavevectors q are in the reciprocal axes of the conventional cell. After ≡ comes the shortest equivalent one.", "The values leave out spin–orbit coupling.", "The remaining notes are on the crystal's structure and ground state.", "Without spin–orbit coupling, a narrow gap in r²SCAN+rVV10 of a compound of Sb, Te, Hg or Tl can be too wide as well as too narrow.", "With spin–orbit coupling a gap in r²SCAN+rVV10 is usually too narrow, so it needn't be nearer the real one than the gap without."], "structure": {"cell": {"a": 4.467, "b": 20.16, "c": 14.149}, "sites": [["Ba", "4a", 0, 0.1215, 0], ["Ba", "4a", 0, 0.1268, 0.3612], ["Y", "4a", 0, 0.204, 0.6625], ["Ga", "4a", 0, 0.4405, 0.2609], ["Te", "4a", 0, 0.0439, 0.653], ["Te", "4a", 0, 0.2969, 0.0175], ["Te", "4a", 0, 0.3126, 0.3168], ["Te", "4a", 0, 0.3518, 0.6795], ["Te", "4a", 0, 0.4984, 0.9207]], "relaxed_in": "r²SCAN+rVV10", "starting_structure": "a measured one from the Crystallography Open Database"}, "values": {"conductivity_W_per_m_K": 1.4, "conductivity_by_axis_W_per_m_K": {"a": 2.6, "b": 0.64, "c": 0.92}, "isotopically_pure_conductivity_W_per_m_K": 1.4, "conductivity_in_100_nm_grains_W_per_m_K": 1.1, "conductivity_by_axis_within_one_100_nm_grain_W_per_m_K": {"a": 2.0, "b": 0.43, "c": 0.7}, "frequency_below_which_heat_is_carried_in_100_nm_grains_cm-1": {"50%": 38, "90%": 88}, "percent_of_heat_by_the_lowest_three_branches_in_100_nm_grains": 43, "lattice_thermal_diffusivity_mm2_per_s": 1.2, "isochoric_heat_capacity_MJ_per_m3_K": 1.14, "heat_carriers": {"median_free_path_nm": 23, "median_speed_km_per_s": 1.4, "median_lifetime_ps": 14, "percent_of_heat_capacity_that_carries_half_the_heat": 1.5}, "heat_carriers_along_the_best_direction": {"median_speed_km_per_s": 1.2, "median_lifetime_ps": 12, "percent_of_heat_capacity_that_carries_half_the_heat": 1.6}, "heat_carriers_along_the_worst_direction": {"median_speed_km_per_s": 1.1, "median_lifetime_ps": 25, "percent_of_heat_capacity_that_carries_half_the_heat": 0.19}, "frequency_below_which_heat_is_carried_cm-1": {"50%": 31, "90%": 77}, "percent_of_heat_by_frequency_cm-1": {"0 to 20": 26, "20 to 30": 21, "30 to 40": 15, "40 to 50": 10, "50 to 60": 8, "60 to 70": 5, "70 to 80": 4, "80 to 90": 2, "90 to 100": 2, "over 100": 5}, "percent_of_heat_by_branch": {"1": 21, "2": 17, "3": 16, "4": 9, "5": 3, "6": 3, "7 to 54": 32}, "modes_that_carry_the_most_heat": [{"branch": 1, "at": "q = (1/13, 0, 1/5)", "equivalent_wavevectors": 4, "frequency_cm-1": 12, "speed_km_per_s": 1.8, "lifetime_ps": 99, "percent_of_heat": 2.8}, {"branch": 3, "at": "q = (1/13, 0, 0)", "equivalent_wavevectors": 2, "frequency_cm-1": 20, "speed_km_per_s": 3.4, "lifetime_ps": 43, "percent_of_heat": 2.8}, {"branch": 3, "at": "q = (0, 0, 1/5)", "equivalent_wavevectors": 2, "frequency_cm-1": 13, "speed_km_per_s": 2.7, "lifetime_ps": 71, "percent_of_heat": 2.2}, {"branch": 3, "at": "q = (1/13, 1/3, 0)", "equivalent_wavevectors": 4, "frequency_cm-1": 25, "speed_km_per_s": 3.1, "lifetime_ps": 22, "percent_of_heat": 1.9}, {"branch": 2, "at": "q = (0, 1/3, 0)", "equivalent_wavevectors": 2, "frequency_cm-1": 10, "speed_km_per_s": 1.9, "lifetime_ps": 100, "percent_of_heat": 1.9}, {"branch": 1, "at": "q = (1/13, 1/3, 1/5)", "equivalent_wavevectors": 8, "frequency_cm-1": 15, "speed_km_per_s": 1.8, "lifetime_ps": 39, "percent_of_heat": 1.8}, {"branch": 4, "at": "q = (1/13, 1/3, 1/5)", "equivalent_wavevectors": 8, "frequency_cm-1": 30, "speed_km_per_s": 2.9, "lifetime_ps": 14, "percent_of_heat": 1.8}, {"branch": 1, "at": "q = (1/13, 0, 0)", "equivalent_wavevectors": 2, "frequency_cm-1": 11, "speed_km_per_s": 1.9, "lifetime_ps": 86, "percent_of_heat": 1.7}], "heat_capacity_weighted_anharmonic_linewidth_percent_of_frequency": 1.6, "cubic_forces_at_classical_thermal_displacements_percent_of_harmonic": 22, "four_phonon_percent_of_heat_carrying_phonons_scattering": 8, "tunnelling_percent_of_conductivity": 8}, "ground_state": {"method": "r²SCAN+rVV10", "program": "dft", "energy_above_hull_meV_per_atom": 0, "magnetic_order": "none"}, "notes_on_the_results": {"notes": ["The conductivity would be 9% higher without four-phonon scattering, and 3% lower in the relaxation-time approximation.", "Our own correction for the longest sound waves, which phono3py's mesh samples poorly, gives 11% of the conductivity.", "The grains' walls are taken to scatter every phonon. The conductivity in grains includes 0.11 W/(m K) of tunnelling, which was calculated again with the walls' scattering added to the modes' widths. The values by axis within one grain include tunnelling.", "Tunnelling isn't calculated again for the mean values without four-phonon scattering and with one isotope of each element, but is held at 0.11 W/(m K).", "By the fitted force constants, the lowest optical mode at Γ is 23 cm⁻¹, with 62% of its kinetic energy on Te (24% on Te1 and 14% on Te2) and 25% on Ba (15% on Ba2); and the lowest mode of the waves that double the cell, at the zone-boundary point q = (1, 0, 0) ≡ (0, 1, 0), is 16 cm⁻¹, moving the atoms mostly along c, with 49% of its kinetic energy on Te (17% on Te2 and 16% on Te4), 39% on Ba (22% on Ba2 and 18% on Ba1) and 11% on Y. Under 40 cm⁻¹ the fit can be off by tens of cm⁻¹, and can hide a weak instability. A mode can be low because its atoms are heavy, so these shares needn't show which atom is held most loosely.", "A separate calculation of its harmonic spectrum, by frozen waves, found no imaginary mode at its own wavevectors."]}, "run_times": {"this_property": ["Drawing of randomly displaced supercells: 2 s on 4 vCPUs (Intel Xeon).", "r²SCAN+rVV10 single point, 74 runs: from 27 s (72 atoms, 2 k-points) to 3.9 min (90 atoms, 2 k-points) on 4 vCPUs, summing to 1.8 h.", "r²SCAN+rVV10 single point, 8 runs (90 atoms): from 39 s to 69 s (both of those: 2×2×2 k-mesh) on 16 vCPUs (AMD EPYC), summing to 7.3 min.", "r²SCAN DFPT permittivity and Born charges with their ground state (18 atoms, 81 k-points, further k-points of its own for the field's response): 3.2 min on 16 vCPUs (AMD EPYC).", "phono3py and FourPhonon, phonon Boltzmann transport with three-phonon scattering and randomly sampled four-phonon processes, after a fit of force constants to given forces (18 atoms, 390 three-phonon q-points): 5.0 min on 16 vCPUs (AMD EPYC).", "Together these used 11 vCPU-hours."]}}